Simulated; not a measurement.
{"formula": "Au8Sn2Ge", "space_group": "C2/m", "property": "band gap", "method": {"name": "HSE06, without phonons or spin–orbit coupling", "program": "dft", "known_error": "In our tests HSE06 closed several narrow gaps, of up to 0.3 eV, and an optical one of 0.75 eV. A zero can also be false where the real crystal has a lower symmetry."}, "caution": "The crystal's structure or ground state is in some doubt; see the notes after the results.", "values": {"band_gap_eV": 0.0, "band_gap_with_spin_orbit_eV": null}, "structure": {"cell": {"a": 20.042, "b": 5.514, "c": 4.151, "beta": 99.67}, "sites": [["Au", "4i", 0.0803, 0, 0.5714], ["Au", "4i", 0.4541, 0, 0.2222], ["Au", "8j", 0.1558, 0.247, 0.149], ["Sn", "4i", 0.2811, 0, 0.2989], ["Ge", "2a", 0, 0, 0]], "relaxed_in": "r²SCAN", "starting_structure": "a calculated one from the Alexandria database"}, "ground_state": {"method": "r²SCAN", "program": "dft", "energy_above_hull_meV_per_atom": 102, "band_gap_eV": 0.0, "band_gap_with_spin_orbit_eV": 0.0, "magnetic_order": "none"}, "notes_on_the_results": {"notes": ["HSE06 with spin–orbit coupling wasn't run, since so plain a metal would have no gap with it either.", "The remaining notes are on the crystal's structure and ground state.", "The crystal's relaxation moved far from the starting structure."]}, "run_times": {"this_property": ["HSE06 single point with band energies (11 atoms, 75 k-points, bands at 10 k-points): 56 s on 16 vCPUs (Intel Xeon)."]}}